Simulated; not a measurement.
{"formula": "Cu11Ga3", "space_group": "Amm2", "property": "plasma frequency and Fermi velocity", "method": {"name": "r²SCAN", "program": "The DFT code and BoltzTraP2 26.3.1", "known_error": "In our tests on 28 metals, its plasma frequencies missed the measured ones by 13% in the median and were mostly too high, most of all in the magnets Fe and FeSn, at 1.7 and 2.6 times the measured."}, "notes": ["BoltzTraP2 interpolated the bands from 4038 irreducible k-points. The sums over the Fermi surface are at 300 K, without spin–orbit coupling. The plasma frequency is Drude's, unscreened. All electrons are taken to have one mean free path λ, which isn't calculated. Correlations that make electrons heavier are left out."], "values": {"plasma_frequency_eV": 7.15, "rms_fermi_velocity_1e5_m_per_s": 8.62, "resistivity_times_mean_free_path_1e-16_ohm_m2": 8.89, "lowest_plasma_frequency_eV": 5.89, "highest_plasma_frequency_eV": 8.33, "resistivity_times_mean_free_path_along_best_axis_1e-16_ohm_m2": 6.97, "resistivity_times_mean_free_path_along_worst_axis_1e-16_ohm_m2": 12.1}, "structure": {"cell": {"a": 4.19, "b": 18.027, "c": 4.456}, "sites": [["Cu", "2a", 0, 0, 0], ["Cu", "4d", 0, 0.0714, 0.4991], ["Cu", "4d", 0, 0.2141, 0.5061], ["Cu", "4e", 0.5, 0.0715, 0.1686], ["Cu", "4e", 0.5, 0.144, 0.6672], ["Cu", "4e", 0.5, 0.2144, 0.1703], ["Ga", "2b", 0.5, 0, 0.6647], ["Ga", "4d", 0, 0.1445, 0.005]], "relaxed_in": "r²SCAN", "starting_structure": "a calculated one, made by putting other elements into a structure from the Materials Project or the Crystallography Open Database and relaxing it with the learned potential PET-OMat"}, "ground_state": {"method": "r²SCAN", "program": "dft", "energy_above_hull_meV_per_atom": 0, "magnetic_order": "none"}, "notes_on_the_results": {"notes": ["The plasma frequency is 8.33 eV along a, 7.02 along c and 5.89 along b, with a root mean square of 7.15. On their own k-mesh, these sums have 0.32 states per eV and atom at the Fermi level.", "The resistivity times λ is 6.97 × 10⁻¹⁶ Ω m² along a, 9.00 along c and 12.1 along b, with a harmonic mean of 8.89."]}, "run_times": {"this_property": ["r²SCAN single point with band energies, 17 runs (14 atoms, 270 k-points): from 14 s (bands at 88 k-points) to 58 s (bands at 577 k-points) on 16 vCPUs (AMD EPYC), summing to 12 min.", "BoltzTraP2, band interpolation and Boltzmann transport, 4 runs (14 atoms, 8 bands): from 12 s (88 irreducible k-points) to 27 s (1,454 irreducible k-points) on 4 vCPUs (AMD EPYC), summing to 65 s.", "BoltzTraP2, band interpolation and Boltzmann transport (14 atoms, 8 bands, 4,038 irreducible k-points): 69 s on 32 vCPUs (AMD EPYC).", "Together these used 3.9 vCPU-hours."]}}